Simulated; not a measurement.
{"formula": "Sr3Sc4O9", "space_group": "R3", "property": "orbital make-up of the electronic states", "method": {"name": "r²SCAN, with Löwdin's projections of the states", "program": "our DFT code", "known_error": "In our tests on 61 crystals, our DFT code and VASP agreed within 0.05 eV on a centre and 1 point on a share nine times in ten, but another choice of orbitals often changes a share by 10 to 60% of itself, and typically moves a centre by 0.1 eV, or by 0.3 for an early metal's d and 0.7 for a metal's p."}, "notes": ["Our DFT code projects the states on free atoms' orbitals, made orthogonal by Löwdin's method, and our own script averages over energy, so counts and shares are approximate.", "A shell's centre is the mean energy of the middle 80% of its filled states, over all its element's atoms, and its marks are the means around their 10% and 90% points. Its count includes its share of the bonds, so a formally empty shell has one too.", "What a shell has below the lowest energy that is counted, as in the 2s bands of N, O and F, is left out, so its count can be short.", "Energies are from the valence-band top, and states are counted down to −12 eV. A shell may have gaps between its marks, so its centre is a mean and needn't be a level. Weight in a distant band can pull a mark far out, and the centre too.", "The shares of the highest filled and the lowest empty state are means over any states that are degenerate with them. Those within 0.3 eV can differ, since a flatter band nearby can outweigh that state.", "The rest of the states lies in shells that aren't named, such as most elements' outer s, or in no orbital, as between the atoms. At the lowest empty state it is so large that the named shells are a poor description. Most metals' empty p shells aren't projected on, so their neighbours' counts and shares take in part of that weight.", "The empty d shell of Sr is projected on for the shares, and not for the counts.", "The d shells of Sr and Sc are wide enough to take in part of the neighbours' states, so their weight in the filled states can be too high.", "The remaining notes are on the crystal's structure and ground state.", "The gap in r²SCAN is typically 20 to 30% too narrow, by our tests."], "values": {"filled_shells": {"Sc 3d": {"electrons_per_atom": 1.3, "centre_eV": -2.09, "lower_mark_eV": -2.9, "upper_mark_eV": -0.9}, "O 2p": {"electrons_per_atom": 5.1, "centre_eV": -1.52, "lower_mark_eV": -2.8, "upper_mark_eV": -0.3}}, "shares_within_0.3_eV_of_the_valence_band_top_percent": {"O 2p": 94, "Sc 3d": 2, "Sr 4d": 2, "the rest": 2}, "shares_within_0.3_eV_of_the_conduction_band_bottom_percent": {"Sc 3d": 36, "Sr 4d": 31, "O 2p": 10, "the rest": 23}, "shares_of_the_highest_filled_state_percent": {"O 2p": 96, "Sr 4d": 1, "the rest": 2}, "shares_of_the_lowest_empty_state_percent": {"Sc 3d": 28, "Sr 4d": 9, "O 2p": 8, "the rest": 55}}, "structure": {"cell": {"a": 5.671, "c": 23.6}, "sites": [["Sr", "3a", 0, 0, 0], ["Sr", "3a", 0, 0, 0.1686], ["Sr", "3a", 0, 0, 0.5774], ["Sc", "3a", 0, 0, 0.3029], ["Sc", "3a", 0, 0, 0.4276], ["Sc", "3a", 0, 0, 0.7415], ["Sc", "3a", 0, 0, 0.8669], ["O", "9b", 0.0127, 0.5733, 0.0294], ["O", "9b", 0.1068, 0.3347, 0.9182], ["O", "9b", 0.1151, 0.7735, 0.4763]], "relaxed_in": "r²SCAN", "starting_structure": "a calculated one from the Alexandria database"}, "ground_state": {"method": "r²SCAN", "program": "our DFT code", "energy_above_hull_meV_per_atom": 39, "magnetic_order": "none"}, "run_times": {"this_property": ["Our DFT code, r²SCAN single point with density of states, 2 runs (16 atoms, 5×5×5 k-mesh, 12×12×12 k-mesh for the density of states): 43 to 54 s each on 16 vCPUs (AMD EPYC).", "Of these, the runs added for the analysis of the shells (methods run: r²SCAN) used 14 vCPU-minutes.", "Of these, the runs added for the analysis of the band edges (methods run: r²SCAN) used 11 vCPU-minutes.", "A calculation may also rest on runs that weren't added for it."]}}